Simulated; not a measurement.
{"formula": "TlSrAlF6", "space_group": "Imma", "property": "relaxed structure and formation energy", "method": {"name": "r²SCAN", "program": "our DFT code", "known_error": "On oxides and halides in our tests, it missed measured formation enthalpies by 0.07 eV per atom and volumes by 1% on average. Its competing phases and elements may have used any of our builds. Put on one zero, their energies agreed within 0.13 meV per atom in nine of ten, but about one magnetic run in fifty ended in another state."}, "notes": ["A learned potential took the relaxation's first steps, and DFT finished it. No distortion of lower symmetry was looked for, except any that an order of spins or orbitals brings, so the crystal may be unstable against one.", "The values with spin–orbit coupling rest on a further run, with no atom moved. All the others leave it out. In our tests on six compounds, our DFT code and VASP differed by 0.01 eV per atom on average in the coupling's effect on the formation energy.", "The hull is built from a list of measured and predicted phases of these elements, in the same method. Most of those were relaxed by a learned potential and then loosely by DFT, which in a few left the potential's cell as it was.", "Without spin–orbit coupling, which lowers free atoms of Tl, Pb, Bi and Po, the cohesive energy is too high.", "A label such as F1 counts that element's sites, in the structure's order.", "The formation energy is relative to hcp Tl, fcc Sr (ferromagnetic in r²SCAN, unlike the real metal; the moments lower that metal by about 8 meV per Sr atom), fcc Al and F₂ molecules.", "Our list of phases has no other structure of this formula, so none was compared.", "Without spin–orbit coupling, the gap in r²SCAN of a halide of Tl or Pb is typically about 10% too narrow.", "With spin–orbit coupling a gap in r²SCAN is usually too narrow, so it needn't be nearer the real one than the gap without."], "values": {"formation_energy_eV_per_atom": -3.559, "energy_above_hull_meV_per_atom": 30, "cohesive_energy_eV_per_atom": 4.97, "band_gap_eV": 5.67, "gap_is_direct": false, "least_direct_gap_eV": 5.83, "density_g_per_cm3": 5.07, "volume_Å3_per_atom": 15.77, "magnetic_order": "none", "formation_energy_with_spin_orbit_eV_per_atom": -3.536, "band_gap_with_spin_orbit_eV": 5.4, "least_direct_gap_with_spin_orbit_eV": 5.55, "dimensions_of_bonding": 3, "is_polar": false, "nearest_neighbours_Å": {"Al–F": 1.78, "Sr–F": 2.36, "Tl–F": 2.74}, "neighbours": {"Tl": "9 F (1 at 2.74, 4 at 2.92 and 4 at 3.18 Å) [2 more F at 3.62 Å]", "Sr": "8 F (2 at 2.36, 4 at 2.49 and 2 at 2.81 Å) [distorted SrF₈ hexagonal bipyramid]", "Al": "6 F (4 at 1.78 and 2 at 1.87 Å) [AlF₆ octahedron]", "F1": "2 Al at 1.87 Å (150° apart) and 2 Sr at 2.81 Å", "F2": "2 Sr at 2.36 Å (117° apart) and 1 Tl at 2.74 Å", "F3": "1 Al at 1.78 Å, 1 Sr at 2.49 Å and 2 Tl at 2.92 and 3.18 Å"}, "shortest_distances_of_other_pairs_Å": {"Al–Al": 3.6, "Sr–Al": 3.64, "Tl–Al": 3.82}, "lowest_mixture_of_other_formulas": [{"formula": "TlAlF4", "space_group": "C2/c", "share_of_atoms": 0.667, "formation_energy_eV_per_atom": -3.263, "structure_is_from": "the Materials Project"}, {"formula": "SrF2", "space_group": "Fm-3m", "share_of_atoms": 0.333, "formation_energy_eV_per_atom": -4.24, "structure_is_from": "the Materials Project"}], "energy_above_that_mixture_meV_per_atom": 30}, "structure": {"cell": {"a": 7.208, "b": 8.038, "c": 9.798}, "sites": [["Tl", "4e", 0, 0.25, 0.594], ["Sr", "4a", 0, 0, 0], ["Al", "4c", 0.25, 0.25, 0.25], ["F", "4e", 0, 0.25, 0.2002], ["F", "4e", 0, 0.25, 0.8734], ["F", "16j", 0.2158, 0.0932, 0.3764]], "relaxed_in": "r²SCAN", "before_relaxation": {"source": "a calculated one from the Alexandria database", "space_group": "Imma", "cell": {"a": 7.363, "b": 8.156, "c": 9.968}, "sites": [["Tl", "4e", 0, 0.25, 0.5966], ["Sr", "4a", 0, 0, 0], ["Al", "4c", 0.25, 0.25, 0.25], ["F", "4e", 0, 0.25, 0.2056], ["F", "4e", 0, 0.25, 0.8739], ["F", "16j", 0.2209, 0.0936, 0.3765]]}}, "notes_on_the_results": {"notes": ["Through its 9 F, Tl shares faces with 2 Tl, edges with 4 Sr and 2 Al, and corners with 2 Sr and 4 Al. Through its 8 F, Sr shares edges with 4 Tl, 2 Sr and 4 Al, and corners with 2 Tl. Through its 6 F, Al shares edges with 2 Tl and 4 Sr, and corners with 4 Tl and 2 Al (Al–F–Al 150°).", "No moments survive from a start with parallel spins.", "The band gap is indirect, from a point near k = (0, 0.18, 0) to the zone-boundary point k = (0.5, 0, 0.5). The least direct gap lies at a point near k = (0.53, 0, 0.39). Here k is in the reciprocal axes of the conventional cell."]}, "run_times": {"relaxation_and_ground_state": ["The learned potential PET-MAD, first guess at the structure, which DFT may not use (18 atoms): 12 s on 4 vCPUs (Intel Xeon).", "Our DFT code, r²SCAN single point, 2 runs (18 atoms): 11 s (45 k-points, spin-polarised) and 13 s (3×3×3 k-mesh) on 4 vCPUs (Intel Xeon).", "Our DFT code, r²SCAN relaxation, 2 runs (18 atoms): 6 s (45 k-points, 6 steps) and 7 s (5×5×5 k-mesh, 2 steps) on 16 vCPUs (Intel Xeon).", "Our DFT code, r²SCAN single point with band energies (18 atoms, 45 k-points, bands at 55 k-points): 9 s on 16 vCPUs (Intel Xeon).", "Our DFT code, r²SCAN single point with band energies, 2 runs (18 atoms, 45 k-points): 10 s (bands at 23 k-points) and 16 s (bands at 15 k-points) on 4 vCPUs (Intel Xeon).", "Our DFT code, r²SCAN+SOC single point with band energies, 2 runs (18 atoms, 3×3×3 k-mesh): 11 s (bands at 13 k-points) and 13 s (with a search for the band edges over many further k-points) on 16 vCPUs (Intel Xeon).", "Together these used 16 vCPU-minutes."]}}